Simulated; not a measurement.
{"step": "NH3* + Br* → NH2* + HBr*", "face": "TiN(100)", "about": "Part of a network of reactions for the thermal atomic layer deposition of TiN on itself. The slab was cut from the crystal at rev-vdW-DF2's lattice (a = 4.230 Å), and is 6.4 Å thick, with its lowest 50% of atoms held and N and Ti outermost. In rev-vdW-DF2 it had the lowest surface energy of 6 endings with the film's own formula, of 6 low-index faces that aren't polar, each in its smallest cell. In rev-vdW-DF2's tests of this slab with Cl, CO and an adatom, a finer k-mesh than the energies' moved an energy of adsorption by up to 0.03 eV (1.4%), a wider cell (where the site was the same) by 0.010 eV (0.5%), and more held layers by 0.12 eV (6.2%), where the percentages are of those energies' mean size. Its low work function can bring the program's warning of density in the vacuum, but 7.5 Å more vacuum moved the energies of NH₃, NH₂ and Br by under 0.001 eV (0.1% of their binding). Vibrations are taken on a rigid slab, so by the reduced mass the stretch of a bond to one of its N, other than H's, can be a quarter or more too low.", "method": "Plane-wave PAW DFT in our DFT code. rev-vdW-DF2 made the structures and vibrations, from starts that learned potentials proposed, and r²SCAN+rVV10, optB88-vdW and RPBE are single points on those structures. optB88-vdW is close kin to rev-vdW-DF2, so their agreement shows little, and RPBE has no dispersion, so it binds large fragments too weakly. A star marks what is adsorbed. Each fragment is alone in its cell on a clean face, where a film that grows is crowded and rough. Energies are electronic, with no zero-point energy unless they say so. The slab is Ti48N48, with its lowest 48 atoms held, in a cell of 1.07 nm² by 25 Å, with a dipole correction. Its k-mesh is 2×2 shifted for structures and 3×3 for energies, which are extrapolated from a Gaussian smearing of 0.2 eV. Each energy had a search for lower electronic states. rev-vdW-DF2's also tested for a magnet, and the other methods have spin only where it found one. Wavenumbers are with the slab held still, so by the reduced mass the stretch of a bond to one of its atoms is too low, by up to about half where that atom is much the lighter. Reactants and products are each at their lowest found, and apart, from runs that aren't among those timed here. Atoms count as bonded within 1.22 times the sum of their covalent radii plus 0.1 Å, and hollows of different stacking aren't told apart.", "search": "The learned potential PET-MAD began 36 scans and 80 guesses with the bonds half made, and refined the lowest, which it also tried at 24 other places. Another learned potential climbed from 32 copies of the lowest tops. DFT tried 3 of the lowest paths, and a lower one may exist. Moves between sites and conformers are taken to be faster than the step. One calculator jumped between all these structures, which is the likely cause of any warning on its trajectory's energy.", "known_errors": ["Against 15 barriers of small molecules on Ru, Rh, Ir and NiAl, derived from measurements (three are those of functionals that match molecular beams, one of them RPBE), the mean absolute error was 0.41 eV (46% of the mean size) in rev-vdW-DF2, 0.50 (55%) in r²SCAN+rVV10, 0.35 (39%) in optB88-vdW and 0.16 (18%) in RPBE. On average rev-vdW-DF2 put the 7 from the gas 0.56 eV (77%) too low, the 5 splittings on the surface 0.29 eV (31%) too low and the 3 recombinations 0.28 eV (22%) too high. In rev-vdW-DF2, 29 differences between them of over 0.2 eV (0.87 on average) were 58% off, and 86% had the right sign. So rev-vdW-DF2 missed our pass mark (0.2 eV and 25%, with differences under 50% off and 85% right in sign). RPBE met it. Trends between faces are barely tested. No measured case had a halogen, a precursor or a large ligand, or was on Mo or a silicide.", "A random 162 steps were searched again on PET-MAD alone, about three times as hard and from another seed. In rev-vdW-DF2 its top was over 0.1 eV lower (about 14% of a typical barrier) in 24, and that much higher in 11. Only 10 of the lower ones were converged saddles that lead to the products, and those were at most 0.5 eV lower.", "As a test of the program alone, VASP made r²SCAN+rVV10 single points on the same structures for 1099 steps of smaller fragments without spin. Its barriers differed from our DFT code's by a mean 0.004 eV (0.6% of their mean size), and by at most 0.03."], "outcome": "In DFT a rough band between a minimum of the reactants and one of the products showed no saddle above both, so the top is the highest minimum on it.", "top_above_the_reactants_eV": {"rev-vdW-DF2": 2.06, "r²SCAN+rVV10": 2.22, "optB88-vdW": 2.05, "RPBE": 1.96, "range": "0.26 eV, 13% of their mean size (0.17 eV without RPBE)"}, "rates": {"about": "By transition-state theory, at kT/h over the highest in free energy of the top and the two sides, with no tunnelling, diffusion or count of equivalent paths. Where two fragments meet, a constant is per site, and is to be multiplied by both coverages. The adsorbate's atoms vibrate harmonically on a rigid slab, with imaginary modes and those under 50 cm⁻¹ raised to that, which understates the entropy of what is loosely bound.", "°C": [200, 300, 400], "forward": {"rev-vdW-DF2_zero_point_change_to_the_top_eV": -0.19, "rev-vdW-DF2_prefactor_over_the_top_at_300_°C_per_s": "2.5e+13", "log10_rate_constant_per_s": {"rev-vdW-DF2": [-6.8, -3.1, -0.5], "r²SCAN+rVV10": [-8.4, -4.5, -1.7], "optB88-vdW": [-6.6, -3.0, -0.4], "RPBE": [-5.7, -2.2, 0.2], "range": [2.7, 2.3, 1.9], "range_without_RPBE": [1.8, 1.5, 1.3]}}}, "in_rev-vdW-DF2": {"apart": {"NH3*": "N to 1 Ti", "Br*": "Br to 1 Ti", "NH2*": "N to 1 Ti"}, "along_the_path": {"before": {"eV_against_the_top_on_the_structures_mesh": -2.42, "parting_N1–H4_Å": 1.04, "forming_H4–Br5_Å": 2.33, "bonded": "N to 1 Ti; Br to 1 Ti"}, "top": {"eV_against_the_top_on_the_structures_mesh": 0.0, "parting_N1–H4_Å": 5.17, "forming_H4–Br5_Å": 1.45, "bonded": "N to 1 Ti"}, "after": {"eV_against_the_top_on_the_structures_mesh": 0.0, "parting_N1–H4_Å": 5.17, "forming_H4–Br5_Å": 1.45, "bonded": "N to 1 Ti"}}, "at_the_top": {"bonds_to_the_slab_Å": {"N1–Ti(s)": [1.95]}, "own_bonds_Å": {"N1–H2": 1.02, "N1–H3": 1.02, "H4–Br5": 1.45}, "bader_charge_e": -0.58, "bader_charges_e": {"N1": -1.19, "H2": 0.33, "H3": 0.33, "H4": 0.1, "Br5": -0.14}, "work_function_eV": {"clean": 3.17, "with_it": 3.0}, "d_band_centre_of_the_bonded_atoms_when_clean_eV": 0.79, "largest_move_of_a_slab_atom_Å": 0.33, "wavenumbers_cm-1": "17i 20 54 120 162 241 257 293 359 505 508 1470 2391 3401 3500", "structure_Å": "N1 0.00 0.00 2.13; H2 -0.11 0.83 2.71; H3 0.14 -0.81 2.73; H4 2.39 4.07 4.24; Br5 1.91 4.28 2.89; Ti(s) -0.01 -0.01 0.18"}}, "notes": ["HBr* has no energy, as it relaxed to Br* + H*."], "doubts": ["Some of these results are doubtful; see the notes after them."], "notes_on_the_results": {"doubts": ["No minimum was found for HBr on this face, so the barrier leaves out the products. With HBr as a gas they lie 2.33 eV above the reactants in rev-vdW-DF2, and 0.27 eV above this top, so freeing it takes at least that much more.", "The minimum just before the top, with the reactants side by side, lies 0.35 eV below them apart, so the barrier from there is that much higher."]}, "run_times": ["a search for a fragment's poses with the learned potential PET-MAD (100 atoms): 111 s on 16 vCPUs (Intel Xeon).", "a search for a step's saddles with the learned potential PET-MAD (101 atoms): 2,529 s on 16 vCPUs (Intel Xeon).", "rev-vdW-DF2 search for a saddle and its ends in our DFT code, with the learned potential PET-MAD choosing the steps, 2 runs (101 atoms): 199 to 3,189 s each on 16 vCPUs (AMD EPYC).", "rev-vdW-DF2 relaxation of a slab in our DFT code (96 atoms): 72 s on 16 vCPUs (Intel Xeon).", "rev-vdW-DF2 single point on a slab in our DFT code, with a search for lower electronic states, 3 runs (96 to 101 atoms): 53 to 339 s each on 16 vCPUs (AMD EPYC, Intel Xeon).", "r²SCAN+rVV10 single point on a slab in our DFT code, with a search for lower electronic states, 2 runs (96 to 101 atoms): 141 to 254 s each on 16 vCPUs (AMD EPYC, Intel Xeon).", "optB88-vdW single point on a slab in our DFT code, with a search for lower electronic states, 2 runs (96 to 101 atoms): 53 to 55 s each on 16 vCPUs (AMD EPYC).", "RPBE single point on a slab in our DFT code, with a search for lower electronic states, 2 runs (96 to 101 atoms): 84 to 125 s each on 16 vCPUs (Intel Xeon).", "searches for saddles and their ends with a learned potential, and not DFT (101 atoms): 33 s on one shared H100.", "rev-vdW-DF2 force constants of an adsorbate by finite differences in our DFT code (101 atoms): 552 s on 16 vCPUs (Intel Xeon)."]}